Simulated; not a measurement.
{"formula": "Rb4CuGe2O7", "space_group": "P-1", "property": "band gap", "method": {"name": "HSE06, without phonons or spin–orbit coupling", "program": "dft", "known_error": "In our tests on nine magnetic oxides of copper, HSE06's gap was always wider than the measured one, by 1.4 eV on average."}, "notes": ["Whether the gap is direct is judged in the zone of the magnetic cell, which is twice as large as the crystal's primitive cell and folds its bands.", "Excitations within a partly filled d shell can absorb light far below this gap.", "The remaining notes are on the crystal's structure and ground state.", "r²SCAN can choose the wrong magnetic order, or give one to a crystal that really has none."], "structure": {"cell": {"a": 6.344, "b": 7.263, "c": 7.294, "alpha": 115, "beta": 107.12, "gamma": 98.99}, "sites": [["Rb", "2i", 0.1884, 0.7773, 0.42], ["Rb", "2i", 0.4468, 0.7257, 0.954], ["Cu", "1a", 0, 0, 0], ["Ge", "2i", 0.271, 0.2697, 0.4234], ["O", "1h", 0.5, 0.5, 0.5], ["O", "2i", -0.0024, 0.7412, 0.7512], ["O", "2i", 0.287, 0.2615, 0.6585], ["O", "2i", 0.3019, 0.0454, 0.2177]], "relaxed_in": "r²SCAN", "starting_structure": "a calculated one from the Open Quantum Materials Database"}, "values": {"band_gap_eV": 3.92, "gap_type": "indirect, but nearly direct", "least_direct_gap_eV": 3.94, "sizes_of_the_largest_moments_within_atomic_spheres_μB": {"Cu": 0.7}}, "ground_state": {"method": "r²SCAN", "program": "dft", "energy_above_hull_meV_per_atom": 21, "band_gap_eV": 1.75, "magnetic_order": "antiferromagnetic"}, "run_times": {"this_property": ["HSE06 single point with band energies (28 atoms, 18 k-points, bands at 6 k-points, spin-polarised): 92 s on 32 vCPUs (Intel Xeon)."]}}